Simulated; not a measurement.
{"formula": "K2Zr(BO3)2", "space_group": "R-3m", "property": "Seebeck coefficient against doping and temperature", "of": {"carriers": "holes"}, "method": {"name": "Boltzmann equation at a constant relaxation time, on r²SCAN's bands with spin–orbit coupling", "program": "The DFT code and BoltzTraP2 26.3.1", "known_error": "In our only tests with gaps over 1 eV in r²SCAN, on three oxides and TiCoSb, whose gaps reach 2.2 eV, it fell short of all 14 measured coefficients, typically by a third."}, "notes": ["BoltzTraP2 interpolated the bands from 76 k-points that symmetry leaves distinct, and misses further points near the edges by about 1 meV.", "Each mass is that of one parabolic band with as many holes and the same conductivity or Seebeck coefficient.", "While one sign of carrier conducts, the coefficient depends on how the relaxation time changes with energy, and not on its length. The second set of values has scattering in proportion to the density of states, which in doped crystals missed measurements by more, nearly always falling short, and sometimes had the wrong sign.", "The highest power factor is sought among the dopings of 10¹⁷ to 10²¹ per cm³ that give the coefficient the carriers' own sign, and leave the Fermi level within 0.5 eV of the gap.", "Doping only moves the Fermi level in the static crystal's bands, which is crude at 10²¹ per cm³. Phonon drag and polarons are left out, and whether the crystal can be so doped or so heated isn't calculated.", "The remaining notes are on the crystal's structure and ground state.", "The gap in r²SCAN is typically 20 to 30% too narrow, by our tests."], "caution": "Some of these results are doubtful; see the notes after them.", "values": {"net_doping_per_cm3": [1e+18, 1e+19, 1e+20, 1e+21], "seebeck_coefficient_microvolt_per_K": {"300 K": [623, 426, 231, 61], "600 K": [693, 494, 297, 108], "900 K": [733, 534, 337, 146]}, "seebeck_coefficient_with_scattering_by_density_of_states_microvolt_per_K": {"300 K": [584, 387, 202, 53], "600 K": [670, 472, 276, 91], "900 K": [707, 509, 311, 116]}, "seebeck_coefficient_by_axis_microvolt_per_K": {"a": {"300 K": [625, 427, 232, 61], "600 K": [694, 495, 298, 109], "900 K": [733, 535, 337, 146]}, "c": {"300 K": [558, 360, 164, 15], "600 K": [623, 425, 228, 55], "900 K": [672, 473, 277, 106]}}, "conductivity_over_relaxation_time_1e18_per_ohm_m_s": {"300 K": [0.015, 0.15, 1.5, 14], "600 K": [0.015, 0.15, 1.4, 13], "900 K": [0.014, 0.14, 1.4, 13]}, "conductivity_over_relaxation_time_by_axis_1e18_per_ohm_m_s": {"a": {"300 K": [0.023, 0.23, 2.3, 21], "600 K": [0.022, 0.22, 2.1, 20], "900 K": [0.02, 0.2, 2.0, 19]}, "c": {"300 K": [0.00094, 0.0092, 0.079, 0.26], "600 K": [0.00051, 0.005, 0.046, 0.23], "900 K": [0.00035, 0.0035, 0.033, 0.21]}}, "fermi_level_below_the_valence_band_top_eV": {"300 K": [-0.12, -0.06, 0.0, 0.13], "600 K": [-0.3, -0.18, -0.06, 0.12], "900 K": [-0.49, -0.31, -0.13, 0.1]}, "conductivity_mass_in_electron_masses": {"300 K": [1.8, 1.8, 1.8, 2.0], "600 K": [1.9, 1.9, 2.0, 2.1], "900 K": [2.1, 2.1, 2.1, 2.2]}, "seebeck_mass_in_electron_masses": {"300 K": [2.7, 2.7, 2.7, 2.1], "600 K": [2.3, 2.3, 2.3, 2.0], "900 K": [2.1, 2.1, 2.1, 1.9]}, "highest_power_factor_over_relaxation_time_1e10_W_per_m_K2_s": {"300 K": 9.4, "600 K": 18, "900 K": 27}, "doping_at_that_power_factor_per_cm3": {"300 K": 2e+20, "600 K": 5e+20, "900 K": 8e+20}, "seebeck_coefficient_at_that_power_factor_microvolt_per_K": {"300 K": 160, "600 K": 168, "900 K": 166}, "gap_of_these_bands_eV": 4.14}, "structure": {"cell": {"a": 5.297, "c": 17.456}, "sites": [["K", "6c", 0, 0, 0.21], ["Zr", "3a", 0, 0, 0], ["B", "6c", 0, 0, 0.404], ["O", "18h", 0.15, 0.85, 0.5955]], "relaxed_in": "r²SCAN", "starting_structure": "a measured one from the Crystallography Open Database"}, "ground_state": {"method": "r²SCAN", "program": "dft", "energy_above_hull_meV_per_atom": 0, "magnetic_order": "none"}, "notes_on_the_results": {"notes": ["The bands have a gap of 4.14 eV, against a gap of 4.14 eV without spin–orbit coupling.", "Within 0.3 eV of their top, the valence bands have maxima at Γ (one valley).", "The values without an axis are for grains of all orientations side by side. It can conduct under 5% as well along c as it does at best, so the coefficient there is of little use."]}, "run_times": {"this_property": ["r²SCAN+SOC single point with band energies, 2 runs (11 atoms, 108 k-points): 7 s (bands at 32 k-points) and 17 s (bands at 64 k-points) on 16 vCPUs (AMD EPYC).", "BoltzTraP2, band interpolation and Boltzmann transport (11 atoms, 7 bands, 76 irreducible k-points): 5 s on 4 vCPUs (Intel Xeon).", "BoltzTraP2, band interpolation and search for valleys (11 atoms, 7 bands, 76 irreducible k-points): 2 s on 4 vCPUs (Intel Xeon).", "Together these used 6.9 vCPU-minutes."]}}